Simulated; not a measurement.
{"formula": "Ca2LaTi2O7", "space_group": "I4/mmm", "property": "plasma frequency and Fermi velocity", "method": {"name": "r²SCAN+U (U = 1.4 eV on Ti)", "program": "The DFT code and BoltzTraP2 26.3.1", "known_error": "In our tests on 28 metals, its plasma frequencies missed the measured ones by 13% in the median and were mostly too high, most of all in the magnets Fe and FeSn, at 1.7 and 2.6 times the measured."}, "notes": ["BoltzTraP2 interpolated the bands from 514 irreducible k-points. The sums over the Fermi surface are at 300 K, without spin–orbit coupling, averaged over magnetic domains. The plasma frequency is Drude's, unscreened. All electrons are taken to have one mean free path λ, which isn't calculated. Correlations that make electrons heavier are left out.", "These figures depend on the U, and this method can leave a real Mott insulator metallic.", "These are the figures of the magnetic order that is given, and can change much with that order.", "The remaining notes are on the crystal's structure and ground state.", "r²SCAN+U can choose the wrong magnetic order, or give one to a crystal that really has none."], "caution": "Some of these results are doubtful; see the notes after them.", "values": {"plasma_frequency_eV": 1.6, "rms_fermi_velocity_1e5_m_per_s": 3.85, "resistivity_times_mean_free_path_1e-16_ohm_m2": 73.8, "lowest_plasma_frequency_eV": 0.01, "highest_plasma_frequency_eV": 1.97, "resistivity_times_mean_free_path_along_best_axis_1e-16_ohm_m2": 49.2, "resistivity_times_mean_free_path_along_worst_axis_1e-16_ohm_m2": null}, "structure": {"cell": {"a": 3.911, "c": 19.509}, "sites": [["Ca", "4e", 0, 0, 0.1844], ["La", "2a", 0, 0, 0], ["Ti", "4e", 0, 0, 0.396], ["O", "2b", 0, 0, 0.5], ["O", "4e", 0, 0, 0.2985], ["O", "8g", 0, 0.5, 0.0968]], "relaxed_in": "r²SCAN+U (U = 1.4 eV on Ti)", "starting_structure": "a calculated one, made by putting other elements into a structure from the Materials Project or the Crystallography Open Database and relaxing it with the learned potential PET-OMat"}, "ground_state": {"method": "r²SCAN+U", "program": "dft", "energy_above_hull_meV_per_atom": 52, "magnetic_order": "antiferromagnetic"}, "notes_on_the_results": {"notes": ["The plasma frequency is 1.97 eV in the ab plane and 0.01 along c, with a root mean square of 1.60. On their own k-mesh, these sums have 0.083 states per eV and atom at the Fermi level.", "The resistivity times λ is 49.2 × 10⁻¹⁶ Ω m² in the ab plane and over 100000 along c, with a harmonic mean of 73.8. A product of over 999 isn't given as a value, since it is only rough, and the k-mesh's noise can make it far too low.", "A plasma frequency under 0.2 eV may be mostly the k-mesh's noise.", "The remaining notes are on the crystal's structure and ground state.", "In its magnetic order, a distortion strains the crystal by up to 0.3%, which is averaged out in the structure that is given.", "The ground state's Fermi level lies about 0.9 eV above a gap of about 2.7 eV, with 2 electrons between them for every 24 atoms.", "The crystal comes out as a metal with its U, which suits insulators: a U favours moments, and an order of charges or orbitals that would open a gap can be missed."]}, "run_times": {"this_property": ["r²SCAN+U single point with band energies, 5 runs (24 atoms, 360 k-points, spin-polarised): from 39 s (bands at 69 k-points) to 1.7 min (bands at 514 k-points) on 16 vCPUs (AMD EPYC), summing to 6.4 min.", "BoltzTraP2, band interpolation and Boltzmann transport, 3 runs (24 atoms, 10 bands): from 2 s (205 irreducible k-points) to 4 s (514 irreducible k-points) on 4 vCPUs (AMD EPYC), summing to 9 s.", "Together these used 1.7 vCPU-hours."]}}